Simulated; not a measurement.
{"formula": "ZrFeAl4", "space_group": "Pmma", "property": "relaxed structure and formation energy", "method": {"name": "r²SCAN", "program": "dft", "known_error": "On magnetic metals in our tests, it missed measured formation enthalpies by 0.08 eV per atom and volumes by 2% on average. Its competing phases and elements may have used any of our builds. Put on one zero, their energies agreed within 0.13 meV per atom in nine of ten, but about one magnetic run in fifty ended in another state."}, "notes": ["A learned potential took the relaxation's first steps, and DFT finished it. No distortion of lower symmetry was looked for, except any that an order of spins or orbitals brings, so the crystal may be unstable against one.", "The hull is built from a list of measured and predicted phases of these elements, in the same method. Most of those were relaxed by a learned potential and then loosely by DFT, which in a few left the potential's cell as it was.", "In our tests the cohesive energies of 22 transition metals missed by 0.4 eV per atom on average, and a compound carries its elements' errors in proportion.", "The states at the Fermi level are averaged over about 0.1 eV.", "A label such as Al1 counts that element's sites, in the structure's order.", "The formation energy is relative to ω-Zr (lower in r²SCAN than its usual form), ferromagnetic bcc Fe and fcc Al.", "Our list of phases has no other structure of this formula, so none was compared.", "r²SCAN puts the magnetic metals Cr, Fe and Co too low in energy beside many of their compounds, so one that has been made can seem unstable, most of all where that element is among its competing phases. In our tests, the formation energies of CoSb, Co₂P, Zr₂Co, HfCo₂, FeGe, FeSi and Cr₃Si lay about 0.1 to 0.2 eV per atom above measured ones, but those of Pt's alloys with Cr or Fe (CrPt₃, FePt, FePt₃ and Fe₃Pt) lay about as far below.", "r²SCAN can give a metal moments that are too large, or that the real one lacks, and can choose the wrong order."], "values": {"formation_energy_eV_per_atom": -0.325, "energy_above_hull_meV_per_atom": 131, "cohesive_energy_eV_per_atom": 4.45, "band_gap_eV": 0.0, "states_at_fermi_level_per_eV_per_atom": 0.34, "unenhanced_sommerfeld_coefficient_mJ_per_K2_per_mol_of_atoms": 0.81, "density_g_per_cm3": 4.46, "volume_Å3_per_atom": 15.84, "magnetic_order": "antiferromagnetic", "kind_of_order_is_decided_in_this_method": true, "net_moment_μB_per_formula_unit": 0.0, "dimensions_of_bonding": 3, "is_polar": false, "nearest_neighbours_Å": {"Fe–Al": 2.3, "Zr–Fe": 2.64}, "neighbours": {"Zr": "1 Fe at 2.64 Å and 12 Al (2 at 2.96, 8 at 3.10 and 2 at 3.11 Å)", "Fe": "8 Al (2 at 2.30, 4 at 2.49 and 2 at 2.56 Å) and 1 Zr at 2.64 Å", "Al1": "2 Fe at 2.30 Å (180° apart), 8 Al (4 at 2.72 and 4 at 2.87 Å) and 2 Zr at 3.11 Å [cuboctahedron]", "Al2": "2 Fe at 2.56 Å, 8 Al (2 at 2.69, 4 at 2.72 and 2 at 2.93 Å) and 2 Zr at 2.96 Å [distorted cuboctahedron]", "Al3": "2 Fe at 2.49 Å, 6 Al at 2.61 to 2.93 Å and 4 Zr at 3.10 Å"}, "shortest_distances_of_other_pairs_Å": {"Zr–Zr": 3.94, "Fe–Fe": 3.94}, "lowest_mixture_of_other_formulas": [{"formula": "ZrFe4Al8", "space_group": "I4/mmm", "share_of_atoms": 0.542, "formation_energy_eV_per_atom": -0.379, "structure_is_from": "the Materials Project"}, {"formula": "ZrAl3", "space_group": "I4/mmm", "share_of_atoms": 0.333, "formation_energy_eV_per_atom": -0.525, "structure_is_from": "the Materials Project"}, {"formula": "ZrAl2", "space_group": "P6_3/mmc", "share_of_atoms": 0.125, "formation_energy_eV_per_atom": -0.607, "structure_is_from": "the Materials Project"}], "energy_above_that_mixture_meV_per_atom": 131}, "structure": {"cell": {"a": 7.437, "b": 3.938, "c": 6.49}, "sites": [["Zr", "2e", 0.25, 0, 0.3841], ["Fe", "2e", 0.25, 0, 0.7913], ["Al", "2a", 0, 0, 0], ["Al", "2f", 0.25, 0.5, 0.0436], ["Al", "4j", 0.0656, 0.5, 0.6864]], "relaxed_in": "r²SCAN", "before_relaxation": {"source": "a calculated one from the Alexandria database", "space_group": "Pmma", "cell": {"a": 7.472, "b": 3.94, "c": 6.534}, "sites": [["Zr", "2e", 0.25, 0, 0.3859], ["Fe", "2e", 0.25, 0, 0.7918], ["Al", "2a", 0, 0, 0], ["Al", "2f", 0.25, 0.5, 0.0445], ["Al", "4j", 0.0652, 0.5, 0.6861]]}}, "run_times": {"relaxation_and_ground_state": ["The learned potential PET-OMat, first guess at the structure, which DFT may not use (12 atoms): 9 s on 4 vCPUs (AMD EPYC).", "r²SCAN single point, 3 runs (12 atoms): from 9 s (240 k-points, light settings) to 15 s (54 k-points, spin-polarised) on 4 vCPUs (AMD EPYC), summing to 35 s.", "r²SCAN single point, 9 runs: from 8 s (12 atoms, 240 k-points, spin-polarised, light settings) to 25 s (24 atoms, 240 k-points, spin-polarised) on 16 vCPUs, summing to 2.1 min.", "r²SCAN relaxation, 4 runs: from 8 s (12 atoms, 224 k-points, 5 steps) to 39 s (24 atoms, 240 k-points, spin-polarised, 4 steps) on 16 vCPUs, summing to 93 s.", "r²SCAN single point with band energies (24 atoms, 240 k-points, bands at 138 k-points, spin-polarised): 43 s on 16 vCPUs (AMD EPYC).", "Together these used 74 vCPU-minutes."]}}